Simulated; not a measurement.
{"formula": "CoIn3", "space_group": "P4_2/mnm", "property": "core-level shift in X-ray photoemission", "of": {"line": "In 3d", "reference": "indium, in space group 139"}, "method": {"name": "r²SCAN without spin–orbit coupling, with a core electron lifted to the Fermi level on one atom in a supercell of 32 atoms, and the valence electrons relaxed (ΔSCF). Our own script subtracts the reference crystal's result", "program": "VASP 6.6.1", "known_error": "In our tests on 43 lines of metals it missed the measured shifts by 0.3 eV on average, and Pd's and Pt's in intermetallics were about 0.6 too high."}, "notes": ["The sites of In are numbered as the structure lists them, and a value without a site is the mean over its atoms.", "A positive shift is a higher binding energy than the reference's. The initial-state part is from the level's depth in the ground state, and the screening part is positive where the hole is screened less well than in the reference. Satellites, vibrations and surfaces are left out.", "The level's depth is from the crystal's own cell, and the screening part from two runs of the supercell with the same settings, with the hole and without. There the hole's atom is a species of its own, and the others may have softer PAW files.", "The reference was calculated at its measured structure."], "caution": "The crystal's structure or ground state is in some doubt; see the notes after the results.", "structure": {"cell": {"a": 6.808, "c": 7.074}, "sites": [["Co", "4f", 0.1529, 0.1529, 0], ["In", "4c", 0, 0.5, 0], ["In", "8j", 0.3458, 0.3458, 0.2581]], "relaxed_in": "r²SCAN", "starting_structure": "a measured one from the Crystallography Open Database"}, "values": {"binding_energy_from_the_fermi_level_eV": 444.09, "binding_energy_shift_eV": 0.19, "initial_state_part_eV": 0.12, "screening_part_eV": 0.07, "binding_energy_from_the_fermi_level_by_site_eV": {"In1": 444.16, "In2": 444.06}, "binding_energy_shift_by_site_eV": {"In1": 0.26, "In2": 0.16}, "initial_state_part_by_site_eV": {"In1": 0.21, "In2": 0.07}, "screening_part_by_site_eV": {"In1": 0.05, "In2": 0.08}, "counted_from": "the Fermi level", "reference_counted_from": "the Fermi level"}, "ground_state": {"method": "r²SCAN", "program": "our DFT code", "energy_above_hull_meV_per_atom": 0, "magnetic_order": "none"}, "notes_on_the_results": {"notes": ["The remaining notes are on the crystal's structure and ground state.", "Learned potentials relaxed some other structures of this formula and put them higher, and DFT didn't calculate them, so one may still be lower."]}, "run_times": {"this_property": ["VASP, r²SCAN ground state with its core levels, 2 runs: 42 s (1 atom, 20×20×20 k-mesh) and 9.3 min (16 atoms, 250 k-points) on 16 vCPUs (AMD EPYC).", "VASP, r²SCAN ΔSCF core-level binding energy from a ground state and a core-hole run, 3 runs (75 k-points): from 4.8 min (27 atoms) to 11 min (32 atoms) on 16 vCPUs (AMD EPYC), summing to 23 min.", "Together these used 8.8 vCPU-hours.", "Its runs, timed or not, include those on its reference."]}}